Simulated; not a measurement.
{"formula": "Ga2SiF6", "space_group": "Fm-3m", "property": "refractive index and optical absorption", "method": {"name": "r²SCAN by independent particles, moved to HSE06's gap, without excitons, local fields, phonons or spin–orbit coupling", "program": "dft", "known_error": "In our tests on 54 crystals with direct gaps over 1.2 eV, it missed the refractive index measured below the gap by 3% on average, while Abbe numbers were about a quarter too high, and absorption near the edge was often only half the measured."}, "notes": ["The onsets rest on HSE06's gap, which is too narrow in such halides, and leave out excitons, which lower a real edge and so take back part of that error. In our tests on five, that gap lay from 1.5 eV under the measured edge of absorption to 0.3 above it.", "The remaining notes are on the crystal's structure and ground state.", "The gap of a halide in r²SCAN is typically 25 to 35% too narrow, by our tests."], "values": {"refractive_index_at_long_wavelengths": 1.66, "electronic_permittivity": 2.75, "refractive_index_at_589_nm": 1.69, "abbe_number": 29, "onset_of_direct_absorption_at_1_per_μm_eV": 5.46, "onset_above_band_gap_eV": 0.0, "onset_of_direct_absorption_at_10_per_μm_eV": 5.55, "direct_absorption_at_589_nm_per_μm": 0, "efficiency_of_an_ideal_solar_cell_0.5_μm_thick_by_direct_absorption_percent": 0.0}, "structure": {"cell": {"a": 8.08}, "sites": [["Ga", "8c", 0.25, 0.25, 0.25], ["Si", "4a", 0, 0, 0], ["F", "24e", 0.2101, 0, 0]], "relaxed_in": "r²SCAN", "starting_structure": "a calculated one from the Alexandria database"}, "ground_state": {"method": "r²SCAN", "program": "dft", "energy_above_hull_meV_per_atom": 132, "magnetic_order": "none"}, "notes_on_the_results": {"notes": ["Every transition is moved up by 0.81 eV, which makes the least direct gap 5.46 eV, as in HSE06. That is also its band gap.", "The transition across r²SCAN's least direct gap, at X, is allowed: its Kane energy 2|p|²/m is 3.64 eV, as a mean over polarisations.", "Up to 12 eV, the mean ε₂, smoothed by 0.1 eV, has peaks of 4.3 at 6.9 eV, 5.9 at 8.3 eV and 1.2 at 11.3 eV."]}, "run_times": {"this_property": ["HSE06 single point (9 atoms, 4×4×4 k-mesh): 8 s on 16 vCPUs (Intel Xeon).", "r²SCAN single point with independent-particle optics (9 atoms, 5×5×5 k-mesh, 65 bands, k·p interpolation between the k-points): 19 s on 4 vCPUs (Intel Xeon).", "r²SCAN single point with independent-particle optics (9 atoms, 5×5×5 k-mesh, 1 k-point for the optics, 18 empty bands): 7 s on 4 vCPUs (Intel Xeon).", "Together these used 3.9 vCPU-minutes."]}}